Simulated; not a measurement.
{"formula": "Sr2ZnWO6", "space_group": "P2_1/c", "property": "large polarons", "method": {"name": "r²SCAN, by Fröhlich's model and Feynman's solution of it, from the band masses, the Born charges and the vibrations at Γ", "program": "dft", "known_error": "In our tests on six simple semiconductors and halides, the electrons' coupling lay within 20% of the value that follows from measurements in five (listed by Devreese, arXiv:cond-mat/0004497) and was half of it in CuCl (whose measured phonon we took from memory), and holes, edges of d or f bands and compounds of Pb, Bi or Po weren't tested."}, "notes": ["Spin–orbit coupling is left out. Where an edge is made of the levels of W, other than s levels, it can change that carrier's mass severalfold, and the other values change with the mass.", "Masses are in electron masses, at the polar phonons' energy from each band edge, and α is the Fröhlich coupling. The model leaves out short-range forces, which can trap a carrier whatever its α.", "Here k is in the reciprocal vectors of the cell that is given.", "The remaining notes are on the crystal's structure and ground state.", "In a wide-gap oxide of Ti, V, Nb, Ta, Mo or W, the gap in r²SCAN is typically 0 to 15% below the measured edge of absorption, by our tests.", "With spin–orbit coupling a gap in r²SCAN is usually too narrow, so it needn't be nearer the real one than the gap without."], "values": {"electron_frohlich_coupling": null, "electron_polaron_binding_meV": null, "electron_polaron_mass_m_e": null, "hole_frohlich_coupling": null, "hole_polaron_binding_meV": null, "hole_polaron_mass_m_e": null, "mean_longitudinal_polar_phonon_meV": 67}, "structure": {"cell": {"a": 5.627, "b": 5.607, "c": 9.713, "beta": 125.35}, "sites": [["Sr", "4e", 0.2524, 0.017, 0.7495], ["Zn", "2a", 0, 0, 0], ["W", "2d", 0.5, 0, 0.5], ["O", "4e", 0.2077, 0.0063, 0.2609], ["O", "4e", 0.2666, 0.7173, 0.0273], ["O", "4e", 0.3125, 0.2373, 0.0279]], "relaxed_in": "r²SCAN", "starting_structure": "a measured one from the Crystallography Open Database"}, "ground_state": {"method": "r²SCAN", "program": "dft", "energy_above_hull_meV_per_atom": 0, "magnetic_order": "none"}, "notes_on_the_results": {"notes": ["ε∞ is 4.40 and ε₀ is 28.2, and 1/ε∞ − 1/ε₀, as a mean over directions, is 0.192. The longitudinal polar modes that screen most lie between 30 and 93 meV. One mean stands for them only roughly.", "Electrons, at Γ: the conductivity mass is 2.0, and α uses ⟨√m⟩² = 2.2. Summed over the polar modes, α is 4.11, and with a mean phonon of 67 meV the length √(ħ/2mω) is 5.1 Å. The polaron is bound by 292 meV, and its mass is 6.0. By direction and band, the masses run from about 1.5 to 4.8 or more, so one mass stands for them only roughly. So heavy a carrier, with so short a length, may really be a small polaron, which this model doesn't describe. None of these numbers for the electrons counts as a value, since in r²SCAN another valley at the zone-boundary point k = (0.5, 0.5, −0.5), or a flat stretch of the band, lies within 0.05 eV of their edge, and the model leaves that out.", "Holes, at the zone-boundary point k = (0.5, 0, 0): the conductivity mass is 0.75, and α uses ⟨√m⟩² = 1.4, over 3 bands. Summed over the polar modes, α is 3.35, and with a mean phonon of 67 meV the length √(ħ/2mω) is 6.3 Å. The polaron is bound by 235 meV, and its mass is 1.5. The bands' mixing, which is left out, would make the polaron heavier. By direction and band, the masses run from about 0.42 to 13 or more, so one mass stands for them only roughly. None of these numbers for the holes counts as a value, since in r²SCAN another valley at the zone-boundary point k = (0, 0.5, 0.5), or a flat stretch of the band, lies within 0.05 eV of their edge, and the model leaves that out."]}, "run_times": {"this_property": ["r²SCAN DFPT Γ-point phonons, permittivity and Born charges with their ground state (20 atoms, 36 k-points, further k-points of its own for the field's response): 29 s on 16 vCPUs (AMD EPYC).", "r²SCAN single point with band energies, 3 runs (20 atoms, 36 k-points): from 11 s (bands at 42 k-points) to 18 s (bands at 105 k-points) on 16 vCPUs (AMD EPYC), summing to 41 s.", "r²SCAN single point with band energies, 4 runs (20 atoms, 36 k-points): from 11 s (bands at 5 k-points) to 18 s (bands at 32 k-points) on 4 vCPUs (AMD EPYC), summing to 56 s.", "Together these used 22 vCPU-minutes."]}}